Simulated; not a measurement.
{"formula": "Cu2BeSiSe4", "space_group": "I-42m", "property": "band gap under pressure", "method": {"name": "r²SCAN, from cells of slightly less and more volume with the shape and atoms relaxed, at 0 K", "program": "dft", "known_error": "In our tests of r²SCAN on nine mostly stiff crystals without moments, the gap's dE/d ln V was on average 1.0 eV from the measured one and its dE/dP 7 meV per GPa, though a soft crystal's error per GPa can be many times that."}, "notes": ["The remaining notes are on the crystal's structure and ground state.", "Another structure of this formula, one from our own calculations in space group I-4, lies 34 meV per atom below the crystal.", "r²SCAN puts Cu's and Ag's filled d levels too high, so such a compound's gap is typically 0.6 to 1.1 eV too narrow, and can close."], "caution": "Some of these results are doubtful; see the notes after them.", "values": {"gap_slope_with_pressure_meV_per_GPa": null, "gap_slope_with_log_volume_eV": null, "least_direct_gap_slope_with_log_volume_eV": -3.81, "hydrostatic_bulk_modulus_GPa": 76.0}, "structure": {"cell": {"a": 5.312, "c": 11.176}, "sites": [["Cu", "4d", 0, 0.5, 0.25], ["Be", "2a", 0, 0, 0], ["Si", "2b", 0, 0, 0.5], ["Se", "8i", 0.247, 0.247, 0.1187]], "relaxed_in": "r²SCAN", "starting_structure": "a calculated one, made by putting other elements into a structure from the Materials Project or the Crystallography Open Database and relaxing it with the learned potential PET-OMat"}, "ground_state": {"method": "r²SCAN", "program": "dft", "energy_above_hull_meV_per_atom": 37, "band_gap_eV": 1.0, "magnetic_order": "none"}, "notes_on_the_results": {"notes": ["With 2% less and more volume (steps of 0.02 in ln V), and the shape and atoms relaxed, the pressure changes by +1.59 and −1.45 GPa, which is a bulk modulus of 76.0 GPa. Each 1% of volume changes a by 0.35% and c by 0.31%.", "The r²SCAN gap changes by +43 meV when squeezed and by −59 meV when stretched. Those make no single slope, as the bottom of the conduction bands moves to another k-point when stretched. The squeezed side alone gives a dE/d ln V of −2.14 eV and the stretched side −2.94, and neither counts as a result.", "The least direct gap changes by +75 meV when squeezed and by −77 meV when stretched, so its dE/d ln V is −3.81 eV and its dE/dP is 50.1 meV per GPa."]}, "run_times": {"this_property": ["r²SCAN relaxation in a fixed cell, 5 runs (8 atoms, 245 k-points): from 12 s (1 step) to 25 s (3 steps) on 4 vCPUs (AMD EPYC), summing to 90 s.", "r²SCAN single point with band energies, 3 runs (8 atoms, bands at 40 k-points): from 9 s to 15 s (both of those: 75 k-points) on 4 vCPUs (AMD EPYC), summing to 34 s.", "Together these used 8.3 vCPU-minutes."]}}